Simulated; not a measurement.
{"subject": "A step of wet etching: the Si–O bond of Si(OH)₂–O in the ring Si(OH)₂O(SiH₂O)₄, attacked in water by water, with 3 further water molecules", "context": "The cluster is a free molecule that stands for one site of SiO₂, with no lattice to hold it. The etchant is met in rinses and every aqueous bath. Clusters and etchants are crossed systematically, so this needn't be a workable etch, and one step's rate isn't a film's etch rate.", "cluster_smiles": "O[Si:1]1(O)O[SiH2]O[SiH2]O[SiH2]O[SiH2][O:2]1", "etchant_smiles": "[OH2:3]", "numbered_atoms": "1 is the centre, 2 leaves it, and 3 or an atom like it attacks. Protons on N, O, S and halogens are free to move, so the names are of the starting forms.", "total_charge": 0, "method": {"search": "A learned potential (OrbMol-v2), with a correction for the solvent that we fitted to DFT, searched at random for the complexes, intermediates and saddles, with protons passing directly or by way of the other molecules. It kept only paths on which the named etchant breaks the named bond, though a water may bind the centre too, and which leave the cluster's other bonds whole. So an attack by another of the molecules, on another bond or on a capping group may be faster. Most of that search ran on a quicker network that we taught to copy the potential, which then refined the lowest. All structures are closed shells, so no path by way of radicals, or of the solid's own electrons and holes, was searched.", "structures_and_vibrations": "B3LYP-D4 in PySCF, in a C-PCM continuum of water with SMD's radii (but at least 2 Å for metals), then converged the lowest candidates, followed each saddle downhill to both its ends by relaxations in short steps, and gave the vibrations, by differences of its forces. Its basis is def2-SVP on H to F, and def2-TZVP on heavier atoms without the main groups' f functions, with diffuse functions on N, chalcogens and halogens. Every structure, vibration and energy here is from DFT or beyond. ", "energies": "Final energies are single points by PySCF, in the def2-TZVPD basis with density fitting, in SMD's continuum of water at 25 °C, with SMD18's radii for Br and I and at least 2 Å for each metal. Elements past Kr have def2's scalar-relativistic core potentials, and there is no other relativity, no spin–orbit coupling and no counterpoise correction. The second continuum is C-PCM, with 1.2 times the van der Waals radii (1.32 Å for H, and at least 2.4 Å for metals) and no surface tensions. The values in a vacuum are on the same structures. There most ions with two or more negative charges don't bind their last electrons, which only the basis holds in. CCSD(T) is a composite estimate of its basis limit in a vacuum, with ωB97M-V's solvation energy added: Hartree–Fock in quadruple zeta, MP2's correlation extrapolated from triple and quadruple zeta (both by PySCF), and Psi4's DLPNO-CCSD(T) less its local MP2 in triple zeta, with its normal cut-offs, but for a tight one on pairs and looser ones on triples. The bases are jun-cc-pV(n+d)Z for H, B to F and Al to Cl, cc-pwCVnZ for the d block, and aug-cc-pwCVnZ less its highest diffuse shell for the heavier p block, with core potentials from Cu on. The d block's outer cores and the heavier p block's d shells are correlated, and other cores are frozen. On 14 small reactions of ours, the local approximation was 0.014 eV (0.6% of their mean size) from canonical CCSD(T) on average, and at most 0.04 eV (3%), and bound every complex a little too weakly.", "charges_and_bond_orders": "Charges, Wiberg's bond orders (both in intrinsic atomic orbitals) and frontier levels are ωB97M-V's in SMD. Atoms are numbered by their lines in that point's own structure, and angles are in degrees.", "free_energies": "A free energy adds to each method's energy the zero-point and thermal terms of a rigid rotor and harmonic oscillator, with Grimme's free-rotor entropy for soft modes, at 1 mol/L. Each state is the lowest arrangement that was found for it, with no symmetry number or entropy of conformers, so values are for one bond. Changes of conformer and of hydrogen bonds, the moves of protons away from an intermediate's centre or within the reactants' and products' complexes, and a metal's uptake of water are all taken to be fast.", "barriers_and_rates": "The barrier is the largest rise in free energy along the path, from the separate reactants, their complex, or any intermediate that is reached before that rise's top. B3LYP-D4, with estimated thermal terms, judges which minima off the path are so reached. But where such a minimum seemed deep enough to raise the barrier, and its way in lay within about 30 kJ/mol of that top, ωB97M-V at 25 °C settles it for all methods. Every method's barrier is along the path that is lowest by ωB97M-V, which needn't be its own lowest. Rates are Eyring's, with no tunnelling or recrossing. The continuum is that of pure water at 25 °C at every temperature, which is a rough stand-in for a hot or concentrated bath, and its own entropy is counted in the energy. Bringing molecules together costs a gas's entropy here, so a barrier from the separate reactants probably grows too fast with temperature, by roughly 15 kJ/mol in 100 K, and these rates give no reliable activation energy."}, "known_errors": "These calculations missed their check against measurements, in every method. On 31 measured rates of molecules in water, ωB97M-V's barriers are 13 kJ/mol (17%) off on average, which is over a hundredfold in rate. It orders 49 of 53 clearly different pairs of molecules' rates rightly, but its differences are about as far off as the measured ones are large. Against 19 etch rates of Si, Ge and their compounds, each taken as one site's barrier, it's 27 kJ/mol (30%) off, and orders only 16 of 21 clear pairs rightly, so it doesn't predict selectivities. Its 22 activation energies are 30 kJ/mol (51%) too low on average. No molecule tested an oxidation, fluoride's attack on Si, or any bond of Si or Ge but Si–O, and nothing tested HfO₂, ZrO₂, a low-k film or any III–V compound but AlN. For Si–O bonds, ωB97M-V's barriers are 13 kJ/mol (19%) too high on average for four methylsiloxanes with H₃O⁺ and OH⁻, but 30 (30%) too low against six etch rates of silica. In our own tests, three new searches in place of the one, with an earlier and less thorough way of following them up, moved 102 barriers by 4 kJ/mol (6%) on average, 13 of them by over 10, and by at most 26. Converging and vibrating the structures again in a triple-zeta basis on every atom moved 21 smaller cases' barriers by 1.2 kJ/mol (1.4%) on average, and by at most 4. The forces leave out the grid's response. Adding it, on a finer grid, moved 34 structures' free energies by 0.3 kJ/mol on average (0.4% of a typical barrier), and by at most 3.", "separate_reactants": {"about": "The zero of every level is the cluster alone at 1 mol/L, and the etchant together with its waters at 13.8 mol/L, which is pure water's 55.3 shared among such clusters, each in the continuum.", "cluster": {"centre": "Si2", "centre's_charge": 1.96, "centre's_neighbours": [{"atoms": "Si2–O12", "group": "O(Si), which leaves", "length_ang": 1.628, "bond_order": 0.71, "charge": -1.02, "hydrogen_bonds_accepted": 0}, {"atoms": "Si2–O1", "group": "OH", "length_ang": 1.634, "bond_order": 0.75, "charge": -0.91, "hydrogen_bonds_accepted": 0, "angle_from_the_leaving_atom": 110}, {"atoms": "Si2–O3", "group": "OH", "length_ang": 1.625, "bond_order": 0.77, "charge": -0.91, "hydrogen_bonds_accepted": 0, "angle_from_the_leaving_atom": 111}, {"atoms": "Si2–O4", "group": "O(Si)", "length_ang": 1.622, "bond_order": 0.71, "charge": -1.02, "hydrogen_bonds_accepted": 0, "angle_from_the_leaving_atom": 109}], "highest_filled_eV": -10.848, "lowest_empty_eV": 0.76}, "etchant_with_its_waters": {"molecules": "4 H₂O", "highest_filled_eV": -11.552}}, "mechanism": "associative: the centre takes a new group, and the bond breaks afterwards", "lowest_path_found": [{"point": "the reactants' complex", "molecules": "Si₅H₁₀O₇ + 4 H₂O", "free_energy_at_25_C_kJ_per_mol": {"ωB97M-V": 7.4, "PBE0-D3(BJ)": 3.5, "r²SCAN-D4": 1.5, "LC-ωPBE-D3(BJ)": 8.3, "ωB97M-V in C-PCM": 8.7}, "energy_without_thermal_terms_by_ωB97M-V_kJ_per_mol": -49.1, "centre": "Si2", "centre's_charge": 1.93, "centre's_neighbours": [{"atoms": "Si2–O12", "group": "O(Si), which leaves", "length_ang": 1.626, "bond_order": 0.72, "charge": -1.01, "hydrogen_bonds_accepted": 0}, {"atoms": "Si2–O1", "group": "OH", "length_ang": 1.627, "bond_order": 0.77, "charge": -0.93, "hydrogen_bonds_accepted": 0, "angle_from_the_leaving_atom": 108}, {"atoms": "Si2–O3", "group": "OH", "length_ang": 1.624, "bond_order": 0.79, "charge": -0.93, "hydrogen_bonds_accepted": 0, "angle_from_the_leaving_atom": 107}, {"atoms": "Si2–O4", "group": "O(Si)", "length_ang": 1.637, "bond_order": 0.69, "charge": -1.01, "hydrogen_bonds_accepted": 0, "angle_from_the_leaving_atom": 109}]}, {"point": "saddle 1", "what": "Between the two ends of its descents, Si2–O15 forms.", "unstable_mode_per_cm": "91i", "that_mode_mostly_changes": ["Si2–O15"], "free_energy_at_25_C_kJ_per_mol": {"ωB97M-V": 50.1, "PBE0-D3(BJ)": 53.4, "r²SCAN-D4": 48.3, "LC-ωPBE-D3(BJ)": 51.8, "ωB97M-V in C-PCM": 55.1}, "energy_without_thermal_terms_by_ωB97M-V_kJ_per_mol": -6.9, "centre": "Si2", "centre's_charge": 1.89, "centre's_neighbours": [{"atoms": "Si2–O12", "group": "O(Si), which leaves", "length_ang": 1.694, "bond_order": 0.62, "charge": -1.03, "hydrogen_bonds_accepted": 0}, {"atoms": "Si2–O1", "group": "OH", "length_ang": 1.651, "bond_order": 0.73, "charge": -0.9, "hydrogen_bonds_accepted": 1, "angle_from_the_leaving_atom": 99}, {"atoms": "Si2–O3", "group": "OH", "length_ang": 1.654, "bond_order": 0.74, "charge": -0.91, "hydrogen_bonds_accepted": 0, "angle_from_the_leaving_atom": 98}, {"atoms": "Si2–O4", "group": "O(Si)", "length_ang": 1.632, "bond_order": 0.68, "charge": -1.01, "hydrogen_bonds_accepted": 0, "angle_from_the_leaving_atom": 99}, {"atoms": "Si2–O15", "group": "OH₂", "length_ang": 2.196, "bond_order": 0.24, "charge": -0.72, "hydrogen_bonds_accepted": 0, "angle_from_the_leaving_atom": 177}]}, {"point": "intermediate 1", "what": "an adduct", "molecules": "Si₅H₁₂O₈ + 3 H₂O", "free_energy_at_25_C_kJ_per_mol": {"ωB97M-V": 48.4, "PBE0-D3(BJ)": 50.7, "r²SCAN-D4": 44.7, "LC-ωPBE-D3(BJ)": 48.4, "ωB97M-V in C-PCM": 52.6}, "energy_without_thermal_terms_by_ωB97M-V_kJ_per_mol": -13.1, "centre": "Si2", "centre's_charge": 1.88, "centre's_neighbours": [{"atoms": "Si2–O12", "group": "O(Si), which leaves", "length_ang": 1.733, "bond_order": 0.58, "charge": -1.03, "hydrogen_bonds_accepted": 0}, {"atoms": "Si2–O1", "group": "OH", "length_ang": 1.682, "bond_order": 0.68, "charge": -0.88, "hydrogen_bonds_accepted": 1, "angle_from_the_leaving_atom": 94}, {"atoms": "Si2–O3", "group": "OH", "length_ang": 1.665, "bond_order": 0.72, "charge": -0.91, "hydrogen_bonds_accepted": 0, "angle_from_the_leaving_atom": 95}, {"atoms": "Si2–O4", "group": "O(Si)", "length_ang": 1.649, "bond_order": 0.66, "charge": -1.01, "hydrogen_bonds_accepted": 0, "angle_from_the_leaving_atom": 94}, {"atoms": "Si2–O15", "group": "OH₂", "length_ang": 1.918, "bond_order": 0.39, "charge": -0.71, "hydrogen_bonds_accepted": 0, "angle_from_the_leaving_atom": 178}], "imaginary_modes_counted_as_real_per_cm": ["31i"]}, {"point": "saddle 2", "what": "Between the two ends of its descents, H29 moves from O14 to O16 and H32 moves from O15 to O14.", "unstable_mode_per_cm": "573i", "that_mode_mostly_changes": ["O14–H29", "O16–H29"], "free_energy_at_25_C_kJ_per_mol": {"ωB97M-V": 78.3, "PBE0-D3(BJ)": 70.3, "r²SCAN-D4": 62.6, "LC-ωPBE-D3(BJ)": 72.3, "ωB97M-V in C-PCM": 87.8}, "energy_without_thermal_terms_by_ωB97M-V_kJ_per_mol": 18.3, "note": "By ωB97M-V, with the thermal terms, it lies under a neighbouring minimum, and so is no barrier from that side.", "centre": "Si2", "centre's_charge": 1.87, "centre's_neighbours": [{"atoms": "Si2–O12", "group": "O(Si), which leaves", "length_ang": 1.786, "bond_order": 0.53, "charge": -1.03, "hydrogen_bonds_accepted": 0}, {"atoms": "Si2–O1", "group": "OH", "length_ang": 1.698, "bond_order": 0.66, "charge": -0.87, "hydrogen_bonds_accepted": 1, "angle_from_the_leaving_atom": 89}, {"atoms": "Si2–O3", "group": "OH", "length_ang": 1.681, "bond_order": 0.7, "charge": -0.92, "hydrogen_bonds_accepted": 0, "angle_from_the_leaving_atom": 91}, {"atoms": "Si2–O4", "group": "O(Si)", "length_ang": 1.675, "bond_order": 0.62, "charge": -1.01, "hydrogen_bonds_accepted": 0, "angle_from_the_leaving_atom": 91}, {"atoms": "Si2–O15", "group": "OH", "length_ang": 1.774, "bond_order": 0.53, "charge": -0.87, "hydrogen_bonds_accepted": 1, "angle_from_the_leaving_atom": 179}], "other_changing_bonds": [{"atoms": "O14–H29", "length_ang": 1.231, "bond_order": 0.4}, {"atoms": "O14–H32", "length_ang": 1.04, "bond_order": 0.63}, {"atoms": "O15–H32", "length_ang": 1.488, "bond_order": 0.21}, {"atoms": "O16–H29", "length_ang": 1.186, "bond_order": 0.44}]}, {"point": "intermediate 2", "what": "an adduct", "molecules": "Si₅H₁₁O₈⁻ + H₃O⁺ + 2 H₂O", "free_energy_at_25_C_kJ_per_mol": {"ωB97M-V": 80.3, "PBE0-D3(BJ)": 77.6, "r²SCAN-D4": 69.3, "LC-ωPBE-D3(BJ)": 78.3, "ωB97M-V in C-PCM": 90.3}, "energy_without_thermal_terms_by_ωB97M-V_kJ_per_mol": 12.1, "centre": "Si2", "centre's_charge": 1.86, "centre's_neighbours": [{"atoms": "Si2–O12", "group": "O(Si), which leaves", "length_ang": 1.811, "bond_order": 0.48, "charge": -0.97, "hydrogen_bonds_accepted": 1}, {"atoms": "Si2–O1", "group": "OH", "length_ang": 1.694, "bond_order": 0.68, "charge": -0.87, "hydrogen_bonds_accepted": 1, "angle_from_the_leaving_atom": 88}, {"atoms": "Si2–O3", "group": "OH", "length_ang": 1.755, "bond_order": 0.6, "charge": -0.95, "hydrogen_bonds_accepted": 0, "angle_from_the_leaving_atom": 177}, {"atoms": "Si2–O4", "group": "O(Si)", "length_ang": 1.682, "bond_order": 0.63, "charge": -1.01, "hydrogen_bonds_accepted": 0, "angle_from_the_leaving_atom": 88}, {"atoms": "Si2–O16", "group": "OH", "length_ang": 1.691, "bond_order": 0.66, "charge": -0.86, "hydrogen_bonds_accepted": 1, "angle_from_the_leaving_atom": 88}]}, {"point": "saddle 3", "what": "Between the two ends of its descents, H30 moves from O14 to O12.", "unstable_mode_per_cm": "537i", "that_mode_mostly_changes": ["O14–H30", "O12–H30"], "free_energy_at_25_C_kJ_per_mol": {"ωB97M-V": 73.0, "PBE0-D3(BJ)": 71.1, "r²SCAN-D4": 63.0, "LC-ωPBE-D3(BJ)": 70.7, "ωB97M-V in C-PCM": 79.2}, "energy_without_thermal_terms_by_ωB97M-V_kJ_per_mol": 15.5, "note": "By ωB97M-V, with the thermal terms, it lies under a neighbouring minimum, and so is no barrier from that side.", "centre": "Si2", "centre's_charge": 1.86, "centre's_neighbours": [{"atoms": "Si2–O12", "group": "OH(Si), which leaves", "length_ang": 1.888, "bond_order": 0.41, "charge": -0.9, "hydrogen_bonds_accepted": 0}, {"atoms": "Si2–O1", "group": "OH", "length_ang": 1.683, "bond_order": 0.69, "charge": -0.87, "hydrogen_bonds_accepted": 1, "angle_from_the_leaving_atom": 86}, {"atoms": "Si2–O3", "group": "OH", "length_ang": 1.731, "bond_order": 0.62, "charge": -0.94, "hydrogen_bonds_accepted": 0, "angle_from_the_leaving_atom": 177}, {"atoms": "Si2–O4", "group": "O(Si)", "length_ang": 1.666, "bond_order": 0.64, "charge": -1.01, "hydrogen_bonds_accepted": 0, "angle_from_the_leaving_atom": 85}, {"atoms": "Si2–O16", "group": "OH", "length_ang": 1.685, "bond_order": 0.68, "charge": -0.86, "hydrogen_bonds_accepted": 1, "angle_from_the_leaving_atom": 86}], "other_changing_bonds": [{"atoms": "O12–H30", "length_ang": 1.188, "bond_order": 0.43}, {"atoms": "O14–H30", "length_ang": 1.23, "bond_order": 0.4}]}, {"point": "intermediate 3", "what": "an adduct", "molecules": "Si₅H₁₂O₈ + 3 H₂O", "free_energy_at_25_C_kJ_per_mol": {"ωB97M-V": 71.8, "PBE0-D3(BJ)": 73.2, "r²SCAN-D4": 67.7, "LC-ωPBE-D3(BJ)": 71.5, "ωB97M-V in C-PCM": 77.1}, "energy_without_thermal_terms_by_ωB97M-V_kJ_per_mol": 10.6, "centre": "Si2", "centre's_charge": 1.88, "centre's_neighbours": [{"atoms": "Si2–O12", "group": "OH(Si), which leaves", "length_ang": 1.98, "bond_order": 0.34, "charge": -0.85, "hydrogen_bonds_accepted": 0}, {"atoms": "Si2–O1", "group": "OH", "length_ang": 1.673, "bond_order": 0.7, "charge": -0.87, "hydrogen_bonds_accepted": 1, "angle_from_the_leaving_atom": 84}, {"atoms": "Si2–O3", "group": "OH", "length_ang": 1.713, "bond_order": 0.64, "charge": -0.94, "hydrogen_bonds_accepted": 0, "angle_from_the_leaving_atom": 177}, {"atoms": "Si2–O4", "group": "O(Si)", "length_ang": 1.662, "bond_order": 0.65, "charge": -1.01, "hydrogen_bonds_accepted": 0, "angle_from_the_leaving_atom": 83}, {"atoms": "Si2–O16", "group": "OH", "length_ang": 1.669, "bond_order": 0.69, "charge": -0.87, "hydrogen_bonds_accepted": 1, "angle_from_the_leaving_atom": 84}]}, {"point": "saddle 4", "what": "Between the two ends of its descents, Si2–O12 breaks.", "unstable_mode_per_cm": "123i", "that_mode_mostly_changes": ["Si2–O12"], "free_energy_at_25_C_kJ_per_mol": {"ωB97M-V": 68.5, "PBE0-D3(BJ)": 72.8, "r²SCAN-D4": 67.1, "LC-ωPBE-D3(BJ)": 71.4, "ωB97M-V in C-PCM": 70.9}, "energy_without_thermal_terms_by_ωB97M-V_kJ_per_mol": 13.8, "note": "By ωB97M-V, with the thermal terms, it lies under a neighbouring minimum, and so is no barrier from that side.", "centre": "Si2", "centre's_charge": 1.9, "centre's_neighbours": [{"atoms": "Si2–O12", "group": "OH(Si), which leaves", "length_ang": 2.218, "bond_order": 0.23, "charge": -0.86, "hydrogen_bonds_accepted": 0}, {"atoms": "Si2–O1", "group": "OH", "length_ang": 1.658, "bond_order": 0.72, "charge": -0.87, "hydrogen_bonds_accepted": 1, "angle_from_the_leaving_atom": 80}, {"atoms": "Si2–O3", "group": "OH", "length_ang": 1.685, "bond_order": 0.68, "charge": -0.93, "hydrogen_bonds_accepted": 0, "angle_from_the_leaving_atom": 177}, {"atoms": "Si2–O4", "group": "O(Si)", "length_ang": 1.64, "bond_order": 0.68, "charge": -1.01, "hydrogen_bonds_accepted": 0, "angle_from_the_leaving_atom": 79}, {"atoms": "Si2–O16", "group": "OH", "length_ang": 1.661, "bond_order": 0.71, "charge": -0.86, "hydrogen_bonds_accepted": 1, "angle_from_the_leaving_atom": 81}], "other_imaginary_modes_counted_as_real_per_cm": ["3i"]}, {"point": "the products' complex", "molecules": "Si₅H₁₂O₈ + 3 H₂O", "free_energy_at_25_C_kJ_per_mol": {"ωB97M-V": 22.9, "PBE0-D3(BJ)": 17.4, "r²SCAN-D4": 15.1, "LC-ωPBE-D3(BJ)": 23.4, "ωB97M-V in C-PCM": 26.4}, "energy_without_thermal_terms_by_ωB97M-V_kJ_per_mol": -35.5, "centre": "Si2", "centre's_charge": 1.94, "centre's_neighbours": [{"atoms": "Si2–O12", "group": "OH(Si), which leaves", "length_ang": 3.785, "bond_order": 0, "charge": -0.89, "hydrogen_bonds_accepted": 1}, {"atoms": "Si2–O1", "group": "OH", "length_ang": 1.624, "bond_order": 0.79, "charge": -0.94, "hydrogen_bonds_accepted": 0}, {"atoms": "Si2–O3", "group": "OH", "length_ang": 1.635, "bond_order": 0.74, "charge": -0.9, "hydrogen_bonds_accepted": 1}, {"atoms": "Si2–O4", "group": "O(Si)", "length_ang": 1.629, "bond_order": 0.7, "charge": -1.02, "hydrogen_bonds_accepted": 0}, {"atoms": "Si2–O15", "group": "OH", "length_ang": 1.638, "bond_order": 0.75, "charge": -0.92, "hydrogen_bonds_accepted": 0}]}], "barrier": {"at_25_C_kJ_per_mol": {"ωB97M-V": 80.3, "PBE0-D3(BJ)": 77.6, "r²SCAN-D4": 69.3, "LC-ωPBE-D3(BJ)": 78.3, "ωB97M-V in C-PCM": 90.3}, "range_over_the_methods_kJ_per_mol": 21.0, "that_range_as_percent_of_ωB97M-V's_barrier": 26, "by_ωB97M-V_it_runs": "from the separate reactants to intermediate 2", "its_parts_by_ωB97M-V_kJ_per_mol": {"energy_in_a_vacuum": 12.0, "the_continuum": 0.1, "zero_point_energy": 14.6, "thermal_enthalpy": -5.4, "minus_T_times_entropy": 59.1}, "the_same_rise_by_the_structures'_B3LYP-D4_kJ_per_mol": 85.2}, "rates": [{"celsius": 25, "barrier_by_ωB97M-V_kJ_per_mol": 80.3, "log10_of_the_rate_per_second_in_pure_water": {"ωB97M-V": -1.3, "PBE0-D3(BJ)": -0.8, "r²SCAN-D4": 0.7, "LC-ωPBE-D3(BJ)": -0.9, "ωB97M-V in C-PCM": -3.0}}, {"celsius": 80, "barrier_by_ωB97M-V_kJ_per_mol": 91.3, "log10_of_the_rate_per_second_in_pure_water": {"ωB97M-V": -0.6, "PBE0-D3(BJ)": -0.2, "r²SCAN-D4": 1.0, "LC-ωPBE-D3(BJ)": -0.3, "ωB97M-V in C-PCM": -2.1}}, {"celsius": 160, "barrier_by_ωB97M-V_kJ_per_mol": 107.4, "log10_of_the_rate_per_second_in_pure_water": {"ωB97M-V": 0.0, "PBE0-D3(BJ)": 0.3, "r²SCAN-D4": 1.3, "LC-ωPBE-D3(BJ)": 0.2, "ωB97M-V in C-PCM": -1.2}}], "another_path": {"mechanism": "associative: the centre takes a new group, and the bond breaks afterwards", "points": ["the reactants' complex", {"point": "saddle 5", "what": "Between the two ends of its descents, Si2–O15 forms, H29 moves from O14 to O16 and H32 moves from O15 to O14.", "unstable_mode_per_cm": "563i", "that_mode_mostly_changes": ["O14–H29", "O16–H29"], "free_energy_at_25_C_kJ_per_mol": {"ωB97M-V": 80.2, "PBE0-D3(BJ)": 72.3, "r²SCAN-D4": 64.4, "LC-ωPBE-D3(BJ)": 74.4, "ωB97M-V in C-PCM": 90.7}, "energy_without_thermal_terms_by_ωB97M-V_kJ_per_mol": 20.1, "note": "By ωB97M-V, with the thermal terms, it lies under a neighbouring minimum, and so is no barrier from that side.", "centre": "Si2", "centre's_charge": 1.86, "centre's_neighbours": [{"atoms": "Si2–O12", "group": "O(Si), which leaves", "length_ang": 1.767, "bond_order": 0.54, "charge": -1.03, "hydrogen_bonds_accepted": 0}, {"atoms": "Si2–O1", "group": "OH", "length_ang": 1.682, "bond_order": 0.7, "charge": -0.92, "hydrogen_bonds_accepted": 0, "angle_from_the_leaving_atom": 90}, {"atoms": "Si2–O3", "group": "OH", "length_ang": 1.7, "bond_order": 0.66, "charge": -0.87, "hydrogen_bonds_accepted": 1, "angle_from_the_leaving_atom": 90}, {"atoms": "Si2–O4", "group": "O(Si)", "length_ang": 1.675, "bond_order": 0.62, "charge": -1.02, "hydrogen_bonds_accepted": 0, "angle_from_the_leaving_atom": 92}, {"atoms": "Si2–O15", "group": "OH", "length_ang": 1.794, "bond_order": 0.52, "charge": -0.87, "hydrogen_bonds_accepted": 1, "angle_from_the_leaving_atom": 178}], "other_changing_bonds": [{"atoms": "O14–H29", "length_ang": 1.233, "bond_order": 0.4}, {"atoms": "O14–H32", "length_ang": 1.039, "bond_order": 0.63}, {"atoms": "O15–H32", "length_ang": 1.493, "bond_order": 0.21}, {"atoms": "O16–H29", "length_ang": 1.184, "bond_order": 0.44}]}, "intermediate 2", "saddle 3", "intermediate 3", "saddle 4", "the products' complex"], "barrier_at_25_C_kJ_per_mol": {"ωB97M-V": 80.3, "PBE0-D3(BJ)": 77.6, "r²SCAN-D4": 69.3, "LC-ωPBE-D3(BJ)": 78.3, "ωB97M-V in C-PCM": 90.7}}, "net_reaction": {"about": "That bond's reaction with the neutral reagent, between separate molecules in the continuum with no explicit water, each at 1 mol/L but for water, which is pure. Against eight measured equilibria, ωB97M-V's net reactions are 28 kJ/mol (109%) too favourable for the four in which HF replaces a borate's OH, and 6 (47%) off on average for the rest.", "smiles": "O + O[Si]1(O)O[SiH2]O[SiH2]O[SiH2]O[SiH2]O1 >> O[SiH2]O[SiH2]O[SiH2]O[SiH2]O[Si](O)(O)O", "free_energy_at_25_C_kJ_per_mol": {"ωB97M-V": 24.7, "PBE0-D3(BJ)": 22.2, "r²SCAN-D4": 21.4, "LC-ωPBE-D3(BJ)": 25.4, "CCSD(T)": 28.8, "ωB97M-V in C-PCM": 24.4}, "energy_without_thermal_terms_by_ωB97M-V_kJ_per_mol": -6.2}, "other_saddles_or_held_points": {"about": "These are the structures' own B3LYP-D4 energies, with no thermal terms, above the reactants' complex. None is on the paths above.", "list": [{"between": ["the products' complex", "intermediate 2"], "is_a_saddle": true, "energy_kJ_per_mol": 79.8, "changing_bonds_ang": ["Si–O 1.89", "O–H 1.24", "O–H 1.18"]}, {"between": ["the products' complex", "intermediate 1"], "is_a_saddle": true, "energy_kJ_per_mol": 102.7, "changing_bonds_ang": ["Si–O 1.83", "O–H 1.55", "O–H 1.03", "O–H 1.18", "O–H 1.55", "O–H 1.02", "O–H 1.24"]}]}, "starts_in_the_search": 10115, "series": ["Si(OH)₂ in a ring of O and SiH₂, in which what changes is the ring's size", "Si(OH)₂–O in the ring Si(OH)₂O(SiH₂O)₄ with each etchant"], "structures_ang": {"the separate cluster": ["O -0.365 1.023 1.931", "Si 0.872 1.494 0.974", "O 1.691 2.681 1.723", "O 1.939 0.295 0.734", "Si 2.271 -1.304 0.605", "O 0.891 -2.122 0.268", "Si -0.700 -2.386 0.527", "O -1.535 -1.003 0.171", "Si -2.364 -0.320 -1.086", "O -1.320 0.528 -2.017", "Si -0.085 1.610 -2.015", "O 0.297 1.988 -0.466", "H -1.011 0.399 1.554", "H 1.243 3.515 1.929", "H 3.207 -1.499 -0.515", "H 2.822 -1.783 1.888", "H -1.144 -3.466 -0.373", "H -0.935 -2.683 1.951", "H -3.366 0.586 -0.496", "H -2.961 -1.382 -1.917", "H -0.524 2.843 -2.692", "H 1.077 0.986 -2.677"], "the reactants' complex": ["O 1.238 -0.839 0.006", "Si 0.908 -0.096 1.416", "O 2.011 1.010 1.857", "O -0.570 0.605 1.339", "Si -2.060 0.598 0.671", "O -1.980 0.008 -0.867", "Si -1.828 -1.429 -1.661", "O -1.694 -2.633 -0.570", "Si -0.926 -3.762 0.325", "O -0.761 -3.213 1.857", "Si 0.143 -2.603 3.077", "O 0.893 -1.235 2.577", "O 1.728 0.854 -2.031", "O 0.017 3.927 -0.479", "O -0.621 2.107 -2.447", "O 2.490 2.708 -0.183", "H 1.409 -0.281 -0.797", "H 2.260 1.693 1.181", "H -2.954 -0.256 1.478", "H -2.540 1.988 0.582", "H -3.057 -1.647 -2.448", "H -0.632 -1.364 -2.521", "H 0.403 -4.041 -0.257", "H -1.777 -4.966 0.364", "H -0.766 -2.283 4.194", "H 1.181 -3.576 3.470", "H 0.869 1.281 -2.303", "H 2.158 0.551 -2.845", "H -0.476 2.801 -1.757", "H -0.494 3.772 0.331", "H 0.917 3.575 -0.286", "H -1.234 1.474 -2.033", "H 3.333 3.177 -0.286", "H 2.412 2.094 -0.954"], "saddle 1": ["O -1.138 -1.115 -1.223", "Si -0.960 0.504 -1.497", "O -1.585 1.137 -2.892", "O 0.362 1.200 -0.840", "Si 1.748 1.998 -0.602", "O 2.450 1.443 0.773", "Si 2.542 0.289 1.923", "O 1.075 -0.433 2.131", "Si -0.391 -0.207 2.857", "O -1.211 0.993 2.133", "Si -2.069 1.843 1.024", "O -2.124 1.091 -0.416", "O -3.174 -1.822 0.420", "O 2.561 -1.524 -1.827", "O 0.517 -0.191 -2.965", "O 0.873 -2.477 0.077", "H -1.902 -1.343 -0.631", "H -2.407 1.628 -2.742", "H 1.468 3.436 -0.413", "H 2.681 1.777 -1.726", "H 2.953 0.934 3.186", "H 3.480 -0.767 1.497", "H -1.117 -1.483 2.731", "H -0.165 0.176 4.266", "H -1.425 3.169 0.906", "H -3.456 1.972 1.519", "H -3.922 -1.208 0.347", "H -3.549 -2.691 0.205", "H 2.076 -1.903 -1.050", "H 3.273 -0.983 -1.454", "H 0.141 -0.795 -3.624", "H 1.292 -0.677 -2.567", "H 0.972 -1.933 0.880", "H 0.131 -2.040 -0.404"], "intermediate 1": ["O -1.235 -1.197 -0.749", "Si -1.058 0.430 -1.135", "O -1.759 1.030 -2.521", "O 0.098 1.284 -0.326", "Si 1.440 2.113 0.026", "O 2.138 1.474 1.366", "Si 2.131 0.362 2.559", "O 0.683 -0.424 2.609", "Si -0.874 -0.247 3.126", "O -1.543 1.095 2.492", "Si -2.393 1.808 1.269", "O -2.351 0.934 -0.096", "O -0.410 -1.874 -4.193", "O 2.456 -1.108 -1.095", "O 0.336 -0.135 -2.324", "O 0.820 -2.506 0.554", "H -1.988 -1.350 -0.158", "H -2.622 1.434 -2.351", "H 1.081 3.514 0.332", "H 2.418 2.053 -1.080", "H 2.353 1.057 3.844", "H 3.163 -0.656 2.291", "H -1.598 -1.454 2.681", "H -0.870 -0.103 4.595", "H -1.814 3.158 1.092", "H -3.804 1.906 1.703", "H -0.671 -1.435 -5.018", "H -1.203 -2.359 -3.912", "H 2.990 -1.695 -1.651", "H 1.990 -1.703 -0.451", "H 0.052 -0.777 -3.035", "H 1.162 -0.515 -1.892", "H 0.829 -1.996 1.384", "H 0.057 -2.120 0.063"], "saddle 2": ["O -1.766 -1.222 -1.102", "Si -1.288 0.351 -1.529", "O -2.049 1.135 -2.806", "O -0.038 1.090 -0.694", "Si 1.165 2.163 -0.619", "O 1.828 2.089 0.886", "Si 2.047 1.133 2.190", "O 0.986 -0.138 2.137", "Si -0.593 -0.390 2.588", "O -1.516 0.880 2.173", "Si -2.310 1.780 1.034", "O -2.481 1.008 -0.373", "O -0.293 -3.380 -0.471", "O 2.177 -1.149 -1.911", "O -0.095 -0.329 -2.652", "O 1.819 -2.092 0.280", "H -2.498 -1.209 -0.467", "H -2.825 1.633 -2.512", "H 0.670 3.541 -0.817", "H 2.228 1.850 -1.602", "H 1.793 1.928 3.407", "H 3.404 0.556 2.162", "H -1.024 -1.621 1.903", "H -0.637 -0.523 4.057", "H -1.556 3.050 0.908", "H -3.656 2.054 1.587", "H -0.791 -3.845 0.219", "H -0.862 -2.605 -0.731", "H 2.039 -1.575 -0.765", "H 2.801 -0.406 -1.935", "H -0.469 -0.900 -3.337", "H 1.254 -0.796 -2.233", "H 1.547 -1.409 0.935", "H 0.992 -2.653 0.089"], "intermediate 2": ["O -2.148 1.164 1.168", "Si -1.117 0.587 -0.045", "O -2.426 0.323 -1.183", "O -0.328 1.707 -1.021", "Si -0.157 2.040 -2.604", "O 0.250 0.696 -3.454", "Si 0.680 -0.879 -3.489", "O 1.884 -1.177 -2.428", "Si 2.746 -0.969 -1.057", "O 2.463 0.507 -0.415", "Si 1.740 1.332 0.814", "O 0.243 0.755 1.140", "O -2.350 0.087 3.663", "O 0.062 -0.659 3.221", "O 0.045 -2.755 1.755", "O -0.711 -1.049 -0.177", "H -3.071 1.179 0.874", "H -2.907 1.115 -1.457", "H 0.937 3.024 -2.736", "H -1.411 2.571 -3.182", "H 1.183 -1.176 -4.845", "H -0.485 -1.721 -3.151", "H 4.176 -1.043 -1.417", "H 2.381 -2.025 -0.090", "H 2.532 1.103 2.046", "H 1.766 2.763 0.463", "H 0.064 -1.588 2.786", "H -2.343 0.564 2.793", "H -0.887 -0.454 3.542", "H 0.169 -0.031 2.393", "H -2.440 0.776 4.340", "H 0.944 -3.068 1.570", "H -1.289 -1.517 -0.797", "H -0.196 -2.180 0.978"], "saddle 3": ["O -2.151 1.201 1.099", "Si -1.142 0.590 -0.102", "O -2.374 0.471 -1.312", "O -0.235 1.624 -1.042", "Si -0.055 2.024 -2.612", "O 0.211 0.683 -3.523", "Si 0.650 -0.893 -3.514", "O 1.858 -1.147 -2.446", "Si 2.722 -1.003 -1.071", "O 2.471 0.460 -0.385", "Si 1.765 1.335 0.809", "O 0.247 0.771 1.163", "O -2.472 0.206 3.634", "O 0.059 -0.465 3.233", "O 0.124 -2.729 1.841", "O -0.755 -1.050 -0.107", "H -3.052 1.352 0.776", "H -3.114 -0.118 -1.110", "H 1.133 2.898 -2.700", "H -1.251 2.704 -3.148", "H 1.146 -1.230 -4.862", "H -0.511 -1.726 -3.139", "H 4.151 -1.095 -1.429", "H 2.329 -2.076 -0.134", "H 2.537 1.134 2.055", "H 1.772 2.754 0.421", "H 0.094 -1.405 2.894", "H -2.605 0.928 4.267", "H -0.878 -0.298 3.541", "H 0.148 0.183 2.191", "H -2.426 0.639 2.746", "H 1.034 -2.996 1.636", "H -1.274 -1.561 -0.746", "H -0.155 -2.167 1.075"], "intermediate 3": ["O -2.124 1.378 1.165", "Si -1.259 0.660 -0.074", "O -2.547 0.477 -1.187", "O -0.290 1.647 -0.995", "Si -0.007 1.963 -2.573", "O 0.318 0.578 -3.388", "Si 0.639 -1.024 -3.366", "O 1.681 -1.384 -2.158", "Si 2.803 -0.964 -1.049", "O 2.444 0.500 -0.408", "Si 1.779 1.353 0.818", "O 0.256 0.777 1.195", "O -2.460 0.209 3.681", "O 0.122 -0.568 3.326", "O 0.248 -2.748 1.677", "O -0.939 -0.978 -0.043", "H -3.054 1.518 0.931", "H -2.973 1.288 -1.499", "H 1.174 2.845 -2.637", "H -1.185 2.594 -3.202", "H 1.258 -1.375 -4.659", "H -0.607 -1.781 -3.135", "H 4.121 -0.854 -1.704", "H 2.796 -1.992 0.012", "H 2.569 1.129 2.047", "H 1.741 2.774 0.451", "H 0.169 -1.467 2.918", "H -3.141 -0.474 3.587", "H -0.822 -0.432 3.589", "H 0.184 0.237 2.090", "H -2.398 0.631 2.793", "H 1.166 -2.900 1.405", "H -1.543 -1.486 -0.606", "H -0.120 -2.131 1.000"], "saddle 4": ["O -2.042 1.319 1.020", "Si -1.264 0.566 -0.237", "O -2.526 0.358 -1.333", "O -0.306 1.485 -1.199", "Si -0.043 1.783 -2.787", "O 0.180 0.374 -3.594", "Si 0.504 -1.228 -3.504", "O 1.696 -1.511 -2.426", "Si 2.653 -1.237 -1.134", "O 2.472 0.302 -0.611", "Si 1.955 1.341 0.547", "O 0.461 0.911 1.115", "O -2.190 0.753 3.738", "O 0.377 -0.171 3.469", "O 0.108 -2.544 2.133", "O -0.787 -1.006 0.005", "H -2.966 1.533 0.814", "H -3.282 -0.179 -1.057", "H 1.185 2.594 -2.879", "H -1.199 2.477 -3.389", "H 0.958 -1.672 -4.835", "H -0.711 -1.949 -3.071", "H 4.055 -1.409 -1.566", "H 2.295 -2.184 -0.060", "H 2.877 1.267 1.702", "H 1.931 2.693 -0.030", "H 0.277 -1.106 3.168", "H -2.153 1.001 2.786", "H -0.530 0.113 3.736", "H 0.426 0.496 2.045", "H -2.272 1.593 4.215", "H -0.212 -2.020 1.363", "H -1.285 -1.641 -0.532", "H -0.643 -3.102 2.387"], "the products' complex": ["O -2.175 0.814 -1.555", "Si -0.643 1.290 -1.805", "O 0.300 -0.017 -2.082", "O -0.009 2.116 -0.553", "Si -0.259 3.167 0.676", "O -1.318 2.529 1.752", "Si -2.043 1.207 2.379", "O -1.164 -0.142 2.014", "Si 0.301 -0.831 2.328", "O 1.491 0.120 1.740", "Si 2.785 0.325 0.750", "O 2.546 -0.423 -0.697", "O -0.426 -2.614 -1.592", "O -2.539 -1.464 -0.190", "O -0.635 2.344 -3.059", "O 2.147 -3.027 -0.684", "H -2.348 -0.032 -1.053", "H 1.178 -0.085 -1.618", "H -0.849 4.418 0.158", "H 1.032 3.402 1.344", "H -2.109 1.370 3.845", "H -3.372 1.026 1.770", "H 0.305 -2.142 1.655", "H 0.469 -0.940 3.791", "H 3.970 -0.249 1.424", "H 2.945 1.761 0.473", "H -0.217 -1.700 -1.901", "H -0.686 -3.106 -2.386", "H -2.143 -1.195 0.660", "H -1.848 -2.015 -0.623", "H 1.220 -3.024 -1.029", "H -1.050 2.076 -3.892", "H 2.662 -3.531 -1.332", "H 2.484 -1.429 -0.707"], "saddle 5": ["O -2.066 1.246 -2.733", "Si -1.314 0.378 -1.506", "O -1.823 -1.201 -1.138", "O -0.045 1.086 -0.670", "Si 1.135 2.181 -0.564", "O 1.769 2.111 0.954", "Si 2.002 1.138 2.243", "O 0.942 -0.134 2.182", "Si -0.641 -0.386 2.617", "O -1.555 0.892 2.205", "Si -2.342 1.787 1.056", "O -2.491 1.013 -0.351", "O -0.344 -3.346 -0.465", "O 2.165 -1.108 -1.860", "O -0.113 -0.326 -2.639", "O 1.771 -2.078 0.313", "H -1.633 1.133 -3.591", "H -2.566 -1.195 -0.516", "H 0.623 3.552 -0.769", "H 2.223 1.888 -1.526", "H 1.758 1.919 3.472", "H 3.359 0.563 2.196", "H -1.069 -1.608 1.915", "H -0.699 -0.532 4.084", "H -1.591 3.059 0.938", "H -3.696 2.054 1.593", "H -0.848 -3.808 0.221", "H -0.911 -2.575 -0.738", "H 2.008 -1.550 -0.719", "H 2.784 -0.361 -1.865", "H -0.475 -1.002 -3.229", "H 1.244 -0.760 -2.191", "H 1.501 -1.402 0.975", "H 0.939 -2.628 0.106"]}, "run_times": ["search by a learned potential (OrbMol-v2) plus a model of solvation (34 atoms): 1,189 s on 32 vCPUs (AMD EPYC).", "convergence of saddles, with the descents to their ends, by B3LYP-D4 in C-PCM water, in PySCF, 7 runs (34 atoms): 818 to 1,666 s each on 16 vCPUs (AMD EPYC, Intel Xeon).", "relaxation of the lowest candidates by B3LYP-D4 in C-PCM water, in PySCF, 6 runs (25 to 34 atoms): 478 to 930 s each on 16 vCPUs (AMD EPYC, Intel Xeon).", "vibrations by B3LYP-D4 in C-PCM water, in PySCF, 21 runs (25 to 34 atoms): 601 to 1,033 s each on 32 vCPUs (AMD EPYC, Intel Xeon).", "search by a learned potential (OrbMol-v2) plus a model of solvation, 3 runs (12 to 25 atoms): 287 to 450 s each on 16 vCPUs (AMD EPYC, Intel Xeon).", "relaxation of the lowest candidates by B3LYP-D4 in C-PCM water, in PySCF (22 atoms): 421 s on 8 vCPUs (AMD EPYC).", "vibrations by B3LYP-D4 in C-PCM water, in PySCF (22 atoms): 723 s on 16 vCPUs (AMD EPYC).", "relaxation of the lowest candidates by B3LYP-D4 in C-PCM water, in PySCF, 2 runs (3 to 12 atoms): 17 to 133 s each on 4 vCPUs (AMD EPYC).", "vibrations by B3LYP-D4 in C-PCM water, in PySCF, 2 runs (3 to 12 atoms): 7 to 235 s each on 4 vCPUs (AMD EPYC, Intel Xeon).", "search by a learned potential (OrbMol-v2) plus a model of solvation (3 atoms): 10 s on 4 vCPUs (AMD EPYC).", "def2-TZVPD single points in PySCF, in four functionals in SMD water, and in ωB97M-V also in C-PCM and a vacuum, 11 runs (25 to 34 atoms): 679 to 2,227 s each on 8 vCPUs (AMD EPYC, Intel Xeon).", "def2-TZVPD single points in PySCF, in four functionals in SMD water, and in ωB97M-V also in C-PCM and a vacuum, 3 runs (3 to 22 atoms): 18 to 1,274 s each on 4 vCPUs (AMD EPYC)."]}